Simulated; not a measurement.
{"series": "A free film of a compound in the phase cubic (Fm-3m) with (110) faces, 5 layers of cations thick, at its crystal's own lattice, bare", "what_changes": "the compound", "about": "These values are gathered from the members' own records, and the series may have further members that aren't given here. A pair of members is compared in the methods that have both. The methods disagree on it if two put it in opposite orders, each by more than any stated margin, and it's otherwise too close to tell if one is within that margin. Signs are counted likewise. A percentage is null where the mean size is within the margin. Agreement between methods doesn't show that they're right.", "quantities": [{"quantity": "the mean surface energy of its two faces, in J/m²", "methods_and_checks": ["Single points, in VASP unless another code is named, on r²SCAN+rVV10 structures that the learned potential PET-MAD searched, at 0 K with static nuclei. One-shot HSE06 is HSE06's energy and levels on r²SCAN+rVV10's orbitals, without self-consistency. r²SCAN+rVV10's bare surface energies, as means over Wulff shapes, against 17 measured on oxides, nearly all by calorimetry on powders: 28% off on average (our mark is 25%), and 7 are too large in size; the changes between them are 79% off (mark 50%), and 37 of 49 go the right way. This missed our marks. The measurements disagree too: monoclinic ZrO2 has 3.45 J/m² by its heat of solution (Radha et al., 2009), and 1.93 by that of adsorbing water (Drazin and Castro, 2015). r²SCAN+rVV10's shifts of the outer atoms, against 18 from diffraction on TiO2, Al2O3, MgO and ZnO: 64% off on average (our mark is 40%), and 12 are too large in size; 16 of 18 have the right sign. This missed our marks. A search with twice the effort, from another seed, found a lower form, by over 0.02 J/m², in 0 of 40 bare films that keep their phase. The largest gain was 0.00 J/m², or 0% of their mean surface energy. The records give the forms so found, but a film with no such start may have missed as much."], "members": [{"member": "HfO2", "note": "It keeps its phase only while its symmetry is held.", "r²SCAN+rVV10": 1.989, "r²SCAN": 1.732, "PBEsol": 1.618, "LDA": 1.846, "one-shot HSE06": 1.608, "HSE06": 1.602}, {"member": "ZrO2", "note": "It keeps its phase only while its symmetry is held.", "r²SCAN+rVV10": 1.845, "r²SCAN": 1.607, "PBEsol": 1.517, "LDA": 1.748, "one-shot HSE06": 1.523, "HSE06": 1.523}], "agreement": {"margin": 0.02, "all methods": {"on_each_member's_sign": {"agree": 2, "disagree": 0}, "on_each_pair's_order": {"agree": 1, "disagree": 0}}, "r²SCAN against r²SCAN+rVV10": {"on_each_member's_sign": {"agree": 2, "disagree": 0}, "on_each_pair's_order": {"agree": 1, "disagree": 0}, "mean_difference": -0.248, "mean_absolute_difference_as_percent_of_the_mean_size": 12.9, "mean_absolute_difference_in_changes_between_members_as_percent_of_their_mean_size": 13.2}, "PBEsol against r²SCAN+rVV10": {"on_each_member's_sign": {"agree": 2, "disagree": 0}, "on_each_pair's_order": {"agree": 1, "disagree": 0}, "mean_difference": -0.35, "mean_absolute_difference_as_percent_of_the_mean_size": 18.2, "mean_absolute_difference_in_changes_between_members_as_percent_of_their_mean_size": 29.9}, "LDA against r²SCAN+rVV10": {"on_each_member's_sign": {"agree": 2, "disagree": 0}, "on_each_pair's_order": {"agree": 1, "disagree": 0}, "mean_difference": -0.12, "mean_absolute_difference_as_percent_of_the_mean_size": 6.3, "mean_absolute_difference_in_changes_between_members_as_percent_of_their_mean_size": 31.9}, "one-shot HSE06 against r²SCAN+rVV10": {"on_each_member's_sign": {"agree": 2, "disagree": 0}, "on_each_pair's_order": {"agree": 1, "disagree": 0}, "mean_difference": -0.352, "mean_absolute_difference_as_percent_of_the_mean_size": 18.3, "mean_absolute_difference_in_changes_between_members_as_percent_of_their_mean_size": 41.0}, "HSE06 against r²SCAN+rVV10": {"on_each_member's_sign": {"agree": 2, "disagree": 0}, "on_each_pair's_order": {"agree": 1, "disagree": 0}, "mean_difference": -0.355, "mean_absolute_difference_as_percent_of_the_mean_size": 18.5, "mean_absolute_difference_in_changes_between_members_as_percent_of_their_mean_size": 45.1}}}, {"quantity": "the film's energy over the compound's usual crystal, in meV per cation", "methods_and_checks": ["Single points, in VASP unless another code is named, on r²SCAN+rVV10 structures that the learned potential PET-MAD searched, at 0 K with static nuclei. One-shot HSE06 is HSE06's energy and levels on r²SCAN+rVV10's orbitals, without self-consistency. r²SCAN+rVV10's bare surface energies, as means over Wulff shapes, against 17 measured on oxides, nearly all by calorimetry on powders: 28% off on average (our mark is 25%), and 7 are too large in size; the changes between them are 79% off (mark 50%), and 37 of 49 go the right way. This missed our marks. The measurements disagree too: monoclinic ZrO2 has 3.45 J/m² by its heat of solution (Radha et al., 2009), and 1.93 by that of adsorbing water (Drazin and Castro, 2015). r²SCAN+rVV10's shifts of the outer atoms, against 18 from diffraction on TiO2, Al2O3, MgO and ZnO: 64% off on average (our mark is 40%), and 12 are too large in size; 16 of 18 have the right sign. This missed our marks. A search with twice the effort, from another seed, found a lower form, by over 0.02 J/m², in 0 of 40 bare films that keep their phase. The largest gain was 0.00 J/m², or 0% of their mean surface energy. The records give the forms so found, but a film with no such start may have missed as much."], "members": [{"member": "HfO2", "note": "It keeps its phase only while its symmetry is held.", "r²SCAN+rVV10": 1095.1, "r²SCAN": 1009.8, "PBEsol": 929.0, "LDA": 993.7, "one-shot HSE06": 958.9, "HSE06": 955.5}, {"member": "ZrO2", "note": "It keeps its phase only while its symmetry is held.", "r²SCAN+rVV10": 978.7, "r²SCAN": 899.7, "PBEsol": 834.2, "LDA": 891.1, "one-shot HSE06": 868.0, "HSE06": 863.8}], "agreement": {"margin": 3.0, "all methods": {"on_each_member's_sign": {"agree": 2, "disagree": 0}, "on_each_pair's_order": {"agree": 1, "disagree": 0}}, "r²SCAN against r²SCAN+rVV10": {"on_each_member's_sign": {"agree": 2, "disagree": 0}, "on_each_pair's_order": {"agree": 1, "disagree": 0}, "mean_difference": -82.1, "mean_absolute_difference_as_percent_of_the_mean_size": 7.9, "mean_absolute_difference_in_changes_between_members_as_percent_of_their_mean_size": 5.4}, "PBEsol against r²SCAN+rVV10": {"on_each_member's_sign": {"agree": 2, "disagree": 0}, "on_each_pair's_order": {"agree": 1, "disagree": 0}, "mean_difference": -155.0, "mean_absolute_difference_as_percent_of_the_mean_size": 15.0, "mean_absolute_difference_in_changes_between_members_as_percent_of_their_mean_size": 18.6}, "LDA against r²SCAN+rVV10": {"on_each_member's_sign": {"agree": 2, "disagree": 0}, "on_each_pair's_order": {"agree": 1, "disagree": 0}, "mean_difference": -94.5, "mean_absolute_difference_as_percent_of_the_mean_size": 9.1, "mean_absolute_difference_in_changes_between_members_as_percent_of_their_mean_size": 11.9}, "one-shot HSE06 against r²SCAN+rVV10": {"on_each_member's_sign": {"agree": 2, "disagree": 0}, "on_each_pair's_order": {"agree": 1, "disagree": 0}, "mean_difference": -123.0, "mean_absolute_difference_as_percent_of_the_mean_size": 11.9, "mean_absolute_difference_in_changes_between_members_as_percent_of_their_mean_size": 21.9}, "HSE06 against r²SCAN+rVV10": {"on_each_member's_sign": {"agree": 2, "disagree": 0}, "on_each_pair's_order": {"agree": 1, "disagree": 0}, "mean_difference": -127.0, "mean_absolute_difference_as_percent_of_the_mean_size": 12.3, "mean_absolute_difference_in_changes_between_members_as_percent_of_their_mean_size": 21.2}}}, {"quantity": "the film's gap, in eV", "methods_and_checks": ["Single points, in VASP unless another code is named, on r²SCAN+rVV10 structures that the learned potential PET-MAD searched, at 0 K with static nuclei. One-shot HSE06 is HSE06's energy and levels on r²SCAN+rVV10's orbitals, without self-consistency. The crystals' ionisation energies in HSE06, one-shot or self-consistent, against 9 from photoemission on oxides and GaN: 7% off on average (our mark is 10%), and 3 are too large in size; the changes between them are 71% off (mark 50%), and 24 of 27 go the right way. This missed our marks. A search with twice the effort, from another seed, found a lower form, by over 0.02 J/m², in 0 of 40 bare films that keep their phase. The largest gain was 0.00 J/m², or 0% of their mean surface energy. The records give the forms so found, but a film with no such start may have missed as much. One-shot gaps are wider than self-consistent ones by 10% in TiO2, 32% in CeO2, and within 5% of them in our other compounds that had both."], "members": [{"member": "HfO2", "note": "It keeps its phase only while its symmetry is held.", "r²SCAN+rVV10": 3.33, "one-shot HSE06": 4.36, "HSE06": 4.21}, {"member": "ZrO2", "note": "It keeps its phase only while its symmetry is held.", "r²SCAN+rVV10": 3.23, "one-shot HSE06": 4.4, "HSE06": 4.22}], "agreement": {"margin": 0.05, "all methods": {"on_each_member's_sign": {"agree": 2, "disagree": 0}, "on_each_pair's_order": {"agree": 0, "disagree": 0, "too_close_to_tell": 1}}, "one-shot HSE06 against r²SCAN+rVV10": {"on_each_member's_sign": {"agree": 2, "disagree": 0}, "on_each_pair's_order": {"agree": 0, "disagree": 0, "too_close_to_tell": 1}, "mean_difference": 1.1, "mean_absolute_difference_as_percent_of_the_mean_size": 33.5, "mean_absolute_difference_in_changes_between_members_as_percent_of_their_mean_size": 140.0}, "HSE06 against r²SCAN+rVV10": {"on_each_member's_sign": {"agree": 2, "disagree": 0}, "on_each_pair's_order": {"agree": 0, "disagree": 0, "too_close_to_tell": 1}, "mean_difference": 0.935, "mean_absolute_difference_as_percent_of_the_mean_size": 28.5, "mean_absolute_difference_in_changes_between_members_as_percent_of_their_mean_size": 110.0}}}, {"quantity": "the crystal's ionisation energy through the film's faces, as their mean, in eV", "methods_and_checks": ["Single points, in VASP unless another code is named, on r²SCAN+rVV10 structures that the learned potential PET-MAD searched, at 0 K with static nuclei. One-shot HSE06 is HSE06's energy and levels on r²SCAN+rVV10's orbitals, without self-consistency. The crystals' ionisation energies in HSE06, one-shot or self-consistent, against 9 from photoemission on oxides and GaN: 7% off on average (our mark is 10%), and 3 are too large in size; the changes between them are 71% off (mark 50%), and 24 of 27 go the right way. This missed our marks. A search with twice the effort, from another seed, found a lower form, by over 0.02 J/m², in 0 of 40 bare films that keep their phase. The largest gain was 0.00 J/m², or 0% of their mean surface energy. The records give the forms so found, but a film with no such start may have missed as much. One-shot gaps are wider than self-consistent ones by 10% in TiO2, 32% in CeO2, and within 5% of them in our other compounds that had both."], "members": [{"member": "HfO2", "note": "It keeps its phase only while its symmetry is held.", "r²SCAN+rVV10": 5.6, "one-shot HSE06": 6.3, "HSE06": 6.23}, {"member": "ZrO2", "note": "It keeps its phase only while its symmetry is held.", "r²SCAN+rVV10": 5.62, "one-shot HSE06": 6.32, "HSE06": 6.25}], "agreement": {"margin": 0.05, "all methods": {"on_each_member's_sign": {"agree": 2, "disagree": 0}, "on_each_pair's_order": {"agree": 0, "disagree": 0, "too_close_to_tell": 1}}, "one-shot HSE06 against r²SCAN+rVV10": {"on_each_member's_sign": {"agree": 2, "disagree": 0}, "on_each_pair's_order": {"agree": 0, "disagree": 0, "too_close_to_tell": 1}, "mean_difference": 0.7, "mean_absolute_difference_as_percent_of_the_mean_size": 12.5, "mean_absolute_difference_in_changes_between_members_as_percent_of_their_mean_size": null}, "HSE06 against r²SCAN+rVV10": {"on_each_member's_sign": {"agree": 2, "disagree": 0}, "on_each_pair's_order": {"agree": 0, "disagree": 0, "too_close_to_tell": 1}, "mean_difference": 0.63, "mean_absolute_difference_as_percent_of_the_mean_size": 11.2, "mean_absolute_difference_in_changes_between_members_as_percent_of_their_mean_size": null}}}, {"quantity": "the mean surface stress, in N/m", "methods_and_checks": ["Single points, in VASP unless another code is named, on r²SCAN+rVV10 structures that the learned potential PET-MAD searched, at 0 K with static nuclei. One-shot HSE06 is HSE06's energy and levels on r²SCAN+rVV10's orbitals, without self-consistency. It hasn't been checked against measurements. A search with twice the effort, from another seed, found a lower form, by over 0.02 J/m², in 0 of 40 bare films that keep their phase. The largest gain was 0.00 J/m², or 0% of their mean surface energy. The records give the forms so found, but a film with no such start may have missed as much."], "members": [{"member": "HfO2", "note": "It keeps its phase only while its symmetry is held.", "r²SCAN+rVV10": 2.37}, {"member": "ZrO2", "note": "It keeps its phase only while its symmetry is held.", "r²SCAN+rVV10": 2.07}]}]}